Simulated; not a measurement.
{"series": "Gases splitting across Si–N in amorphous Si₂N₂O", "what_changes": "the gas", "about": "These values are gathered from the members' own records, and the series may have further members that aren't given here. A pair of members is compared in the methods that have both. The methods disagree on it if two put it in opposite orders, each by more than any stated margin, and it's otherwise too close to tell if one is within that margin. Signs are counted likewise. A percentage is null where the mean size is within the margin. Agreement between methods doesn't show that they're right.", "quantities": [{"quantity": "the lowest top over the free gas, in eV", "methods_and_checks": ["Plane-wave PAW DFT in VASP 6.6.1, at Γ, in periodic amorphous cells with no surface, which a learned potential quenched or annealed and DFT relaxed. The learned potential PET-MAD searched the bonds, and r²SCAN+rVV10 repeated a few. The other methods are single points at its structures. A molecule H–Y splits across a bond M–X, to give M–Y and X–H. It reacts, with no second one to help it, and energies have no zero-point term. A top is a path's highest saddle, and its barrier counts from the lowest minimum found before it, inside the film. A lowest value is among the few bonds that DFT repeated, and a typical one is a mean over about three near the potential's median. Energies over the free gas include the strain of making room in a cell of fixed volume, which a surface would spare, and which can outweigh the bonds' own energies in a dense film or for a large molecule. At a metal, Y usually ends among several cations, of which M is only one and needn't be the nearest, so a film's different bonds can give much the same products. In a silicate X may have no second Si, so that the reaction there cuts no bridge between two Si. These reactions missed our thin check against measurements: the lowest energies of reaction were about 1.1 eV (530%) too low, the measured ones lay between our lowest and typical ones, and one of three orders was wrong. In small molecules all four functionals put such tops about 0.2 eV (15%) under CCSD(T)'s, so their agreement doesn't bound the error. A typical value is also unsure by about 0.2 eV (11 to 27%), from the choice of bonds. In films with a metal, a harder search moved values by up to 0.4 eV (about half their size), and a large molecule's typical ones by far more."], "members": [{"member": "H₂", "r²SCAN+rVV10": 1.08, "r²SCAN": 1.18, "rev-vdW-DF2": 1.21, "PBE0-D3(BJ)": 0.97}, {"member": "NH₃", "r²SCAN+rVV10": 0.04, "r²SCAN": 0.33, "rev-vdW-DF2": 0.29, "PBE0-D3(BJ)": -0.07}, {"member": "H₂O", "r²SCAN+rVV10": -0.06, "r²SCAN": 0.17, "rev-vdW-DF2": 0.13, "PBE0-D3(BJ)": -0.03}, {"member": "CH₃OH", "note": "M and X stay bonded.", "r²SCAN+rVV10": 0.9, "r²SCAN": 1.42, "rev-vdW-DF2": 0.96, "PBE0-D3(BJ)": 0.89}, {"member": "HF", "note": "Of the 7 bonds studied, the molecule splits at another bond first at 2. By the potential, the molecule splits at another bond first at 8 of 24 random bonds, so it may have easier ways to react. M and X stay bonded.", "r²SCAN+rVV10": -0.05, "r²SCAN": 0.14, "rev-vdW-DF2": 0.09, "PBE0-D3(BJ)": 0.1}, {"member": "H₂S", "note": "M and X stay bonded.", "r²SCAN+rVV10": 1.17, "r²SCAN": 1.63, "rev-vdW-DF2": 1.17, "PBE0-D3(BJ)": 1.01}, {"member": "HCl", "note": "Of the 6 bonds studied, the molecule splits at another bond first at 2. By the potential, the molecule splits at another bond first at 4 of 24 random bonds, so it may have easier ways to react. M and X stay bonded.", "r²SCAN+rVV10": 0.37, "r²SCAN": 0.75, "rev-vdW-DF2": 0.43, "PBE0-D3(BJ)": 0.34}, {"member": "HBr", "note": "Of the 6 bonds studied, the molecule splits at another bond first at 2. M and X stay bonded.", "r²SCAN+rVV10": 0.63, "r²SCAN": 1.07, "rev-vdW-DF2": 0.68, "PBE0-D3(BJ)": 0.48}], "agreement": {"margin": 0.1, "all methods": {"on_each_member's_sign": {"agree": 5, "disagree": 0, "too_close_to_tell": 3}, "on_each_pair's_order": {"agree": 23, "disagree": 2, "too_close_to_tell": 3}}, "r²SCAN against r²SCAN+rVV10": {"on_each_member's_sign": {"agree": 5, "disagree": 0, "too_close_to_tell": 3}, "on_each_pair's_order": {"agree": 23, "disagree": 1, "too_close_to_tell": 4}, "mean_difference": 0.326, "mean_absolute_difference_as_percent_of_the_mean_size": 60.7, "mean_absolute_difference_in_changes_between_members_as_percent_of_their_mean_size": 29.3}, "rev-vdW-DF2 against r²SCAN+rVV10": {"on_each_member's_sign": {"agree": 5, "disagree": 0, "too_close_to_tell": 3}, "on_each_pair's_order": {"agree": 24, "disagree": 0, "too_close_to_tell": 4}, "mean_difference": 0.11, "mean_absolute_difference_as_percent_of_the_mean_size": 20.5, "mean_absolute_difference_in_changes_between_members_as_percent_of_their_mean_size": 16.1}, "PBE0-D3(BJ) against r²SCAN+rVV10": {"on_each_member's_sign": {"agree": 5, "disagree": 0, "too_close_to_tell": 3}, "on_each_pair's_order": {"agree": 23, "disagree": 0, "too_close_to_tell": 5}, "mean_difference": -0.0488, "mean_absolute_difference_as_percent_of_the_mean_size": 17.4, "mean_absolute_difference_in_changes_between_members_as_percent_of_their_mean_size": 20.2}}}, {"quantity": "the barrier at the bond with the lowest top, in eV", "methods_and_checks": ["Plane-wave PAW DFT in VASP 6.6.1, at Γ, in periodic amorphous cells with no surface, which a learned potential quenched or annealed and DFT relaxed. The learned potential PET-MAD searched the bonds, and r²SCAN+rVV10 repeated a few. The other methods are single points at its structures. A molecule H–Y splits across a bond M–X, to give M–Y and X–H. It reacts, with no second one to help it, and energies have no zero-point term. A top is a path's highest saddle, and its barrier counts from the lowest minimum found before it, inside the film. A lowest value is among the few bonds that DFT repeated, and a typical one is a mean over about three near the potential's median. Energies over the free gas include the strain of making room in a cell of fixed volume, which a surface would spare, and which can outweigh the bonds' own energies in a dense film or for a large molecule. At a metal, Y usually ends among several cations, of which M is only one and needn't be the nearest, so a film's different bonds can give much the same products. In a silicate X may have no second Si, so that the reaction there cuts no bridge between two Si. These reactions missed our thin check against measurements: the lowest energies of reaction were about 1.1 eV (530%) too low, the measured ones lay between our lowest and typical ones, and one of three orders was wrong. In small molecules all four functionals put such tops about 0.2 eV (15%) under CCSD(T)'s, so their agreement doesn't bound the error. A typical value is also unsure by about 0.2 eV (11 to 27%), from the choice of bonds. In films with a metal, a harder search moved values by up to 0.4 eV (about half their size), and a large molecule's typical ones by far more."], "members": [{"member": "H₂", "r²SCAN+rVV10": 0.55, "r²SCAN": 0.54, "rev-vdW-DF2": 0.62, "PBE0-D3(BJ)": 0.54}, {"member": "NH₃", "r²SCAN+rVV10": 0.45, "r²SCAN": 0.43, "rev-vdW-DF2": 0.55, "PBE0-D3(BJ)": 0.42}, {"member": "H₂O", "r²SCAN+rVV10": 0.41, "r²SCAN": 0.4, "rev-vdW-DF2": 0.5, "PBE0-D3(BJ)": 0.38}, {"member": "CH₃OH", "note": "M and X stay bonded.", "r²SCAN+rVV10": 1.05, "r²SCAN": 1.05, "rev-vdW-DF2": 0.99, "PBE0-D3(BJ)": 1.07}, {"member": "HF", "note": "Of the 7 bonds studied, the molecule splits at another bond first at 2. By the potential, the molecule splits at another bond first at 8 of 24 random bonds, so it may have easier ways to react. M and X stay bonded.", "r²SCAN+rVV10": 0.39, "r²SCAN": 0.38, "rev-vdW-DF2": 0.38, "PBE0-D3(BJ)": 0.39}, {"member": "H₂S", "note": "M and X stay bonded.", "r²SCAN+rVV10": 0.86, "r²SCAN": 0.87, "rev-vdW-DF2": 0.79, "PBE0-D3(BJ)": 0.89}, {"member": "HCl", "note": "Of the 6 bonds studied, the molecule splits at another bond first at 2. By the potential, the molecule splits at another bond first at 4 of 24 random bonds, so it may have easier ways to react. M and X stay bonded.", "r²SCAN+rVV10": 0.25, "r²SCAN": 0.25, "rev-vdW-DF2": 0.22, "PBE0-D3(BJ)": 0.29}, {"member": "HBr", "note": "Of the 6 bonds studied, the molecule splits at another bond first at 2. M and X stay bonded.", "r²SCAN+rVV10": 0.21, "r²SCAN": 0.21, "rev-vdW-DF2": 0.2, "PBE0-D3(BJ)": 0.25}], "agreement": {"margin": 0.1, "all methods": {"on_each_member's_sign": {"agree": 8, "disagree": 0}, "on_each_pair's_order": {"agree": 21, "disagree": 0, "too_close_to_tell": 7}}, "r²SCAN against r²SCAN+rVV10": {"on_each_member's_sign": {"agree": 8, "disagree": 0}, "on_each_pair's_order": {"agree": 23, "disagree": 0, "too_close_to_tell": 5}, "mean_difference": -0.005, "mean_absolute_difference_as_percent_of_the_mean_size": 1.4, "mean_absolute_difference_in_changes_between_members_as_percent_of_their_mean_size": 3.2}, "rev-vdW-DF2 against r²SCAN+rVV10": {"on_each_member's_sign": {"agree": 8, "disagree": 0}, "on_each_pair's_order": {"agree": 23, "disagree": 0, "too_close_to_tell": 5}, "mean_difference": 0.01, "mean_absolute_difference_as_percent_of_the_mean_size": 10.6, "mean_absolute_difference_in_changes_between_members_as_percent_of_their_mean_size": 23.7}, "PBE0-D3(BJ) against r²SCAN+rVV10": {"on_each_member's_sign": {"agree": 8, "disagree": 0}, "on_each_pair's_order": {"agree": 21, "disagree": 0, "too_close_to_tell": 7}, "mean_difference": 0.0075, "mean_absolute_difference_as_percent_of_the_mean_size": 4.8, "mean_absolute_difference_in_changes_between_members_as_percent_of_their_mean_size": 10.4}}}, {"quantity": "the lowest energy of reaction, in eV", "methods_and_checks": ["Plane-wave PAW DFT in VASP 6.6.1, at Γ, in periodic amorphous cells with no surface, which a learned potential quenched or annealed and DFT relaxed. The learned potential PET-MAD searched the bonds, and r²SCAN+rVV10 repeated a few. The other methods are single points at its structures. A molecule H–Y splits across a bond M–X, to give M–Y and X–H. It reacts, with no second one to help it, and energies have no zero-point term. A top is a path's highest saddle, and its barrier counts from the lowest minimum found before it, inside the film. A lowest value is among the few bonds that DFT repeated, and a typical one is a mean over about three near the potential's median. Energies over the free gas include the strain of making room in a cell of fixed volume, which a surface would spare, and which can outweigh the bonds' own energies in a dense film or for a large molecule. At a metal, Y usually ends among several cations, of which M is only one and needn't be the nearest, so a film's different bonds can give much the same products. In a silicate X may have no second Si, so that the reaction there cuts no bridge between two Si. These reactions missed our thin check against measurements: the lowest energies of reaction were about 1.1 eV (530%) too low, the measured ones lay between our lowest and typical ones, and one of three orders was wrong. In small molecules all four functionals put such tops about 0.2 eV (15%) under CCSD(T)'s, so their agreement doesn't bound the error. A typical value is also unsure by about 0.2 eV (11 to 27%), from the choice of bonds. In films with a metal, a harder search moved values by up to 0.4 eV (about half their size), and a large molecule's typical ones by far more."], "members": [{"member": "H₂", "r²SCAN+rVV10": -0.72, "r²SCAN": -0.65, "rev-vdW-DF2": -0.43, "PBE0-D3(BJ)": -0.94}, {"member": "NH₃", "r²SCAN+rVV10": -1.15, "r²SCAN": -0.86, "rev-vdW-DF2": -0.82, "PBE0-D3(BJ)": -1.28}, {"member": "H₂O", "r²SCAN+rVV10": -1.98, "r²SCAN": -1.75, "rev-vdW-DF2": -1.6, "PBE0-D3(BJ)": -1.98}, {"member": "CH₃OH", "note": "M and X stay bonded.", "r²SCAN+rVV10": -0.87, "r²SCAN": -0.36, "rev-vdW-DF2": -0.6, "PBE0-D3(BJ)": -0.93}, {"member": "HF", "note": "M and X stay bonded.", "r²SCAN+rVV10": -1.53, "r²SCAN": -1.34, "rev-vdW-DF2": -1.26, "PBE0-D3(BJ)": -1.4}, {"member": "H₂S", "r²SCAN+rVV10": -0.77, "r²SCAN": -0.36, "rev-vdW-DF2": -0.54, "PBE0-D3(BJ)": -1.11}, {"member": "HCl", "r²SCAN+rVV10": -1.31, "r²SCAN": -0.96, "rev-vdW-DF2": -1.03, "PBE0-D3(BJ)": -1.46}, {"member": "HBr", "r²SCAN+rVV10": -0.94, "r²SCAN": -0.53, "rev-vdW-DF2": -0.69, "PBE0-D3(BJ)": -1.22}], "agreement": {"margin": 0.1, "all methods": {"on_each_member's_sign": {"agree": 8, "disagree": 0}, "on_each_pair's_order": {"agree": 20, "disagree": 3, "too_close_to_tell": 5}}, "r²SCAN against r²SCAN+rVV10": {"on_each_member's_sign": {"agree": 8, "disagree": 0}, "on_each_pair's_order": {"agree": 22, "disagree": 2, "too_close_to_tell": 4}, "mean_difference": 0.307, "mean_absolute_difference_as_percent_of_the_mean_size": 26.5, "mean_absolute_difference_in_changes_between_members_as_percent_of_their_mean_size": 33.8}, "rev-vdW-DF2 against r²SCAN+rVV10": {"on_each_member's_sign": {"agree": 8, "disagree": 0}, "on_each_pair's_order": {"agree": 25, "disagree": 0, "too_close_to_tell": 3}, "mean_difference": 0.287, "mean_absolute_difference_as_percent_of_the_mean_size": 24.8, "mean_absolute_difference_in_changes_between_members_as_percent_of_their_mean_size": 10.7}, "PBE0-D3(BJ) against r²SCAN+rVV10": {"on_each_member's_sign": {"agree": 8, "disagree": 0}, "on_each_pair's_order": {"agree": 22, "disagree": 0, "too_close_to_tell": 6}, "mean_difference": -0.131, "mean_absolute_difference_as_percent_of_the_mean_size": 14.1, "mean_absolute_difference_in_changes_between_members_as_percent_of_their_mean_size": 36.7}}}, {"quantity": "a typical top over the free gas, in eV", "methods_and_checks": ["Plane-wave PAW DFT in VASP 6.6.1, at Γ, in periodic amorphous cells with no surface, which a learned potential quenched or annealed and DFT relaxed. The learned potential PET-MAD searched the bonds, and r²SCAN+rVV10 repeated a few. The other methods are single points at its structures. A molecule H–Y splits across a bond M–X, to give M–Y and X–H. It reacts, with no second one to help it, and energies have no zero-point term. A top is a path's highest saddle, and its barrier counts from the lowest minimum found before it, inside the film. A lowest value is among the few bonds that DFT repeated, and a typical one is a mean over about three near the potential's median. Energies over the free gas include the strain of making room in a cell of fixed volume, which a surface would spare, and which can outweigh the bonds' own energies in a dense film or for a large molecule. At a metal, Y usually ends among several cations, of which M is only one and needn't be the nearest, so a film's different bonds can give much the same products. In a silicate X may have no second Si, so that the reaction there cuts no bridge between two Si. These reactions missed our thin check against measurements: the lowest energies of reaction were about 1.1 eV (530%) too low, the measured ones lay between our lowest and typical ones, and one of three orders was wrong. In small molecules all four functionals put such tops about 0.2 eV (15%) under CCSD(T)'s, so their agreement doesn't bound the error. A typical value is also unsure by about 0.2 eV (11 to 27%), from the choice of bonds. In films with a metal, a harder search moved values by up to 0.4 eV (about half their size), and a large molecule's typical ones by far more."], "members": [{"member": "H₂", "note": "It's over 3 bonds. M and X stay bonded at 2 of them.", "r²SCAN+rVV10": 2.82, "r²SCAN": 2.95, "rev-vdW-DF2": 2.76, "PBE0-D3(BJ)": 2.7}, {"member": "NH₃", "note": "It's over 3 bonds. M and X stay bonded at 2 of them. A doubt at one of them: The path's own end is only 0.01 eV under its top, so the way on to the products' lowest form may pass higher.", "r²SCAN+rVV10": 2.7, "r²SCAN": 3.04, "rev-vdW-DF2": 2.67, "PBE0-D3(BJ)": 2.61}, {"member": "H₂O", "note": "It's over 3 bonds. M and X stay bonded at 2 of them.", "r²SCAN+rVV10": 2.29, "r²SCAN": 2.55, "rev-vdW-DF2": 2.4, "PBE0-D3(BJ)": 2.29}, {"member": "CH₃OH", "note": "It's over 3 bonds. M and X stay bonded at 3 of them.", "r²SCAN+rVV10": 3.11, "r²SCAN": 3.63, "rev-vdW-DF2": 3.15, "PBE0-D3(BJ)": 3.0}, {"member": "HF", "note": "It's over 3 bonds. The potential found a path of this reaction's own at only 14 of 24 random bonds. M and X stay bonded at 1 of them.", "r²SCAN+rVV10": 1.39, "r²SCAN": 1.59, "rev-vdW-DF2": 1.46, "PBE0-D3(BJ)": 1.53}, {"member": "H₂S", "note": "It's over 3 bonds. The potential found a path of this reaction's own at only 13 of 24 random bonds. M and X stay bonded at 3 of them.", "r²SCAN+rVV10": 3.94, "r²SCAN": 4.37, "rev-vdW-DF2": 3.82, "PBE0-D3(BJ)": 3.64}, {"member": "HCl", "note": "Of the 3 typical bonds studied, the molecule splits at another bond first at 2."}, {"member": "HBr", "note": "Of the 3 typical bonds studied, the molecule splits at another bond first at 2."}], "agreement": {"margin": 0.1, "all methods": {"on_each_member's_sign": {"agree": 6, "disagree": 0}, "on_each_pair's_order": {"agree": 14, "disagree": 0, "too_close_to_tell": 1}}, "r²SCAN against r²SCAN+rVV10": {"on_each_member's_sign": {"agree": 6, "disagree": 0}, "on_each_pair's_order": {"agree": 14, "disagree": 0, "too_close_to_tell": 1}, "mean_difference": 0.313, "mean_absolute_difference_as_percent_of_the_mean_size": 11.6, "mean_absolute_difference_in_changes_between_members_as_percent_of_their_mean_size": 17.7}, "rev-vdW-DF2 against r²SCAN+rVV10": {"on_each_member's_sign": {"agree": 6, "disagree": 0}, "on_each_pair's_order": {"agree": 14, "disagree": 0, "too_close_to_tell": 1}, "mean_difference": 0.00167, "mean_absolute_difference_as_percent_of_the_mean_size": 2.6, "mean_absolute_difference_in_changes_between_members_as_percent_of_their_mean_size": 10.5}, "PBE0-D3(BJ) against r²SCAN+rVV10": {"on_each_member's_sign": {"agree": 6, "disagree": 0}, "on_each_pair's_order": {"agree": 14, "disagree": 0, "too_close_to_tell": 1}, "mean_difference": -0.08, "mean_absolute_difference_as_percent_of_the_mean_size": 4.7, "mean_absolute_difference_in_changes_between_members_as_percent_of_their_mean_size": 16.8}}}, {"quantity": "a typical barrier, in eV", "methods_and_checks": ["Plane-wave PAW DFT in VASP 6.6.1, at Γ, in periodic amorphous cells with no surface, which a learned potential quenched or annealed and DFT relaxed. The learned potential PET-MAD searched the bonds, and r²SCAN+rVV10 repeated a few. The other methods are single points at its structures. A molecule H–Y splits across a bond M–X, to give M–Y and X–H. It reacts, with no second one to help it, and energies have no zero-point term. A top is a path's highest saddle, and its barrier counts from the lowest minimum found before it, inside the film. A lowest value is among the few bonds that DFT repeated, and a typical one is a mean over about three near the potential's median. Energies over the free gas include the strain of making room in a cell of fixed volume, which a surface would spare, and which can outweigh the bonds' own energies in a dense film or for a large molecule. At a metal, Y usually ends among several cations, of which M is only one and needn't be the nearest, so a film's different bonds can give much the same products. In a silicate X may have no second Si, so that the reaction there cuts no bridge between two Si. These reactions missed our thin check against measurements: the lowest energies of reaction were about 1.1 eV (530%) too low, the measured ones lay between our lowest and typical ones, and one of three orders was wrong. In small molecules all four functionals put such tops about 0.2 eV (15%) under CCSD(T)'s, so their agreement doesn't bound the error. A typical value is also unsure by about 0.2 eV (11 to 27%), from the choice of bonds. In films with a metal, a harder search moved values by up to 0.4 eV (about half their size), and a large molecule's typical ones by far more."], "members": [{"member": "H₂", "note": "It's over 3 bonds. M and X stay bonded at 2 of them.", "r²SCAN+rVV10": 2.27, "r²SCAN": 2.28, "rev-vdW-DF2": 2.2, "PBE0-D3(BJ)": 2.24}, {"member": "NH₃", "note": "It's over 3 bonds. M and X stay bonded at 2 of them. A doubt at one of them: The path's own end is only 0.01 eV under its top, so the way on to the products' lowest form may pass higher.", "r²SCAN+rVV10": 2.18, "r²SCAN": 2.19, "rev-vdW-DF2": 2.06, "PBE0-D3(BJ)": 2.23}, {"member": "H₂O", "note": "It's over 3 bonds. M and X stay bonded at 2 of them.", "r²SCAN+rVV10": 2.37, "r²SCAN": 2.36, "rev-vdW-DF2": 2.34, "PBE0-D3(BJ)": 2.33}, {"member": "CH₃OH", "note": "It's over 3 bonds. M and X stay bonded at 3 of them.", "r²SCAN+rVV10": 2.16, "r²SCAN": 2.16, "rev-vdW-DF2": 2.02, "PBE0-D3(BJ)": 2.13}, {"member": "HF", "note": "It's over 3 bonds. The potential found a path of this reaction's own at only 14 of 24 random bonds. M and X stay bonded at 1 of them.", "r²SCAN+rVV10": 1.89, "r²SCAN": 1.89, "rev-vdW-DF2": 1.86, "PBE0-D3(BJ)": 1.88}, {"member": "H₂S", "note": "It's over 3 bonds. The potential found a path of this reaction's own at only 13 of 24 random bonds. M and X stay bonded at 3 of them.", "r²SCAN+rVV10": 2.98, "r²SCAN": 2.97, "rev-vdW-DF2": 2.85, "PBE0-D3(BJ)": 2.89}, {"member": "HCl", "note": "Of the 3 typical bonds studied, the molecule splits at another bond first at 2."}, {"member": "HBr", "note": "Of the 3 typical bonds studied, the molecule splits at another bond first at 2."}], "agreement": {"margin": 0.1, "all methods": {"on_each_member's_sign": {"agree": 6, "disagree": 0}, "on_each_pair's_order": {"agree": 11, "disagree": 0, "too_close_to_tell": 4}}, "r²SCAN against r²SCAN+rVV10": {"on_each_member's_sign": {"agree": 6, "disagree": 0}, "on_each_pair's_order": {"agree": 12, "disagree": 0, "too_close_to_tell": 3}, "mean_difference": 0.0, "mean_absolute_difference_as_percent_of_the_mean_size": 0.3, "mean_absolute_difference_in_changes_between_members_as_percent_of_their_mean_size": 2.6}, "rev-vdW-DF2 against r²SCAN+rVV10": {"on_each_member's_sign": {"agree": 6, "disagree": 0}, "on_each_pair's_order": {"agree": 12, "disagree": 0, "too_close_to_tell": 3}, "mean_difference": -0.0867, "mean_absolute_difference_as_percent_of_the_mean_size": 3.8, "mean_absolute_difference_in_changes_between_members_as_percent_of_their_mean_size": 14.6}, "PBE0-D3(BJ) against r²SCAN+rVV10": {"on_each_member's_sign": {"agree": 6, "disagree": 0}, "on_each_pair's_order": {"agree": 11, "disagree": 0, "too_close_to_tell": 4}, "mean_difference": -0.025, "mean_absolute_difference_as_percent_of_the_mean_size": 1.8, "mean_absolute_difference_in_changes_between_members_as_percent_of_their_mean_size": 12.8}}}, {"quantity": "a typical energy of reaction, in eV", "methods_and_checks": ["Plane-wave PAW DFT in VASP 6.6.1, at Γ, in periodic amorphous cells with no surface, which a learned potential quenched or annealed and DFT relaxed. The learned potential PET-MAD searched the bonds, and r²SCAN+rVV10 repeated a few. The other methods are single points at its structures. A molecule H–Y splits across a bond M–X, to give M–Y and X–H. It reacts, with no second one to help it, and energies have no zero-point term. A top is a path's highest saddle, and its barrier counts from the lowest minimum found before it, inside the film. A lowest value is among the few bonds that DFT repeated, and a typical one is a mean over about three near the potential's median. Energies over the free gas include the strain of making room in a cell of fixed volume, which a surface would spare, and which can outweigh the bonds' own energies in a dense film or for a large molecule. At a metal, Y usually ends among several cations, of which M is only one and needn't be the nearest, so a film's different bonds can give much the same products. In a silicate X may have no second Si, so that the reaction there cuts no bridge between two Si. These reactions missed our thin check against measurements: the lowest energies of reaction were about 1.1 eV (530%) too low, the measured ones lay between our lowest and typical ones, and one of three orders was wrong. In small molecules all four functionals put such tops about 0.2 eV (15%) under CCSD(T)'s, so their agreement doesn't bound the error. A typical value is also unsure by about 0.2 eV (11 to 27%), from the choice of bonds. In films with a metal, a harder search moved values by up to 0.4 eV (about half their size), and a large molecule's typical ones by far more."], "members": [{"member": "H₂", "note": "It's over 3 bonds. M and X stay bonded at 2 of them.", "r²SCAN+rVV10": 1.85, "r²SCAN": 1.97, "rev-vdW-DF2": 1.82, "PBE0-D3(BJ)": 1.68}, {"member": "NH₃", "note": "It's over 3 bonds. M and X stay bonded at 2 of them.", "r²SCAN+rVV10": 1.65, "r²SCAN": 1.98, "rev-vdW-DF2": 1.67, "PBE0-D3(BJ)": 1.49}, {"member": "H₂O", "note": "It's over 3 bonds. M and X stay bonded at 2 of them.", "r²SCAN+rVV10": 0.81, "r²SCAN": 1.07, "rev-vdW-DF2": 0.98, "PBE0-D3(BJ)": 0.83}, {"member": "CH₃OH", "note": "It's over 3 bonds. M and X stay bonded at 3 of them.", "r²SCAN+rVV10": 2.11, "r²SCAN": 2.63, "rev-vdW-DF2": 2.17, "PBE0-D3(BJ)": 2.01}, {"member": "HF", "note": "It's over 3 bonds. The potential found a path of this reaction's own at only 14 of 24 random bonds. M and X stay bonded at 1 of them.", "r²SCAN+rVV10": 0.18, "r²SCAN": 0.36, "rev-vdW-DF2": 0.4, "PBE0-D3(BJ)": 0.28}, {"member": "H₂S", "note": "It's over 3 bonds. The potential found a path of this reaction's own at only 13 of 24 random bonds. M and X stay bonded at 3 of them.", "r²SCAN+rVV10": 2.69, "r²SCAN": 3.12, "rev-vdW-DF2": 2.62, "PBE0-D3(BJ)": 2.35}, {"member": "HCl", "note": "It's over 3 bonds. The potential found a path of this reaction's own at only 2 of 24 random bonds. M and X stay bonded at 2 of them.", "r²SCAN+rVV10": 1.18, "r²SCAN": 1.55, "rev-vdW-DF2": 1.14, "PBE0-D3(BJ)": 1.02}, {"member": "HBr", "note": "It's over 3 bonds. The potential found a path of this reaction's own at only 5 of 24 random bonds. M and X stay bonded at 1 of them.", "r²SCAN+rVV10": 1.88, "r²SCAN": 2.31, "rev-vdW-DF2": 1.86, "PBE0-D3(BJ)": 1.63}], "agreement": {"margin": 0.1, "all methods": {"on_each_member's_sign": {"agree": 8, "disagree": 0}, "on_each_pair's_order": {"agree": 26, "disagree": 0, "too_close_to_tell": 2}}, "r²SCAN against r²SCAN+rVV10": {"on_each_member's_sign": {"agree": 8, "disagree": 0}, "on_each_pair's_order": {"agree": 26, "disagree": 0, "too_close_to_tell": 2}, "mean_difference": 0.33, "mean_absolute_difference_as_percent_of_the_mean_size": 21.4, "mean_absolute_difference_in_changes_between_members_as_percent_of_their_mean_size": 17.4}, "rev-vdW-DF2 against r²SCAN+rVV10": {"on_each_member's_sign": {"agree": 8, "disagree": 0}, "on_each_pair's_order": {"agree": 27, "disagree": 0, "too_close_to_tell": 1}, "mean_difference": 0.0388, "mean_absolute_difference_as_percent_of_the_mean_size": 5.1, "mean_absolute_difference_in_changes_between_members_as_percent_of_their_mean_size": 12.9}, "PBE0-D3(BJ) against r²SCAN+rVV10": {"on_each_member's_sign": {"agree": 8, "disagree": 0}, "on_each_pair's_order": {"agree": 27, "disagree": 0, "too_close_to_tell": 1}, "mean_difference": -0.133, "mean_absolute_difference_as_percent_of_the_mean_size": 10.5, "mean_absolute_difference_in_changes_between_members_as_percent_of_their_mean_size": 17.6}}}]}